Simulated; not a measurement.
{"formula": "NiSeO4", "space_group": "Pmn2_1", "property": "relaxed structure and formation energy", "method": {"name": "r²SCAN+U (U = 2.4 eV on Ni)", "program": "dft", "known_error": "On oxides and halides with a U in our tests, it missed measured formation enthalpies by 0.03 eV per atom and volumes by 1% on average. Its competing phases and elements may have used any of our builds. Put on one zero, their energies agreed within 0.13 meV per atom in nine of ten, but about one magnetic run in fifty ended in another state."}, "notes": ["A learned potential took the relaxation's first steps, and DFT finished it. No distortion of lower symmetry was looked for, except any that an order of spins or orbitals brings, so the crystal may be unstable against one.", "The hull is built from a list of measured and predicted phases of these elements, in the same method. Most of those were relaxed by a learned potential and then loosely by DFT, which in a few left the potential's cell as it was.", "The energies of the metals with a U, and of O₂, F₂ and Cl₂, each have a shift that is fitted to measured formation enthalpies.", "A label such as O1 counts that element's sites, in the structure's order.", "The formation energy is relative to Ni's fitted energy, trigonal Se and O₂'s fitted energy.", "Its gap is called direct or indirect in the zone of the magnetic cell, which is twice as large as the crystal's primitive cell and folds its bands.", "In our tests on oxides of divalent Mn or Ni, the gap in r²SCAN with a U was mostly too narrow, by up to 1.8 eV.", "r²SCAN+U can choose the wrong magnetic order, or give one to a crystal that really has none."], "structure": {"cell": {"a": 5.84, "b": 4.914, "c": 4.773}, "sites": [["Ni", "2a", 0, 0.0447, 0], ["Se", "2a", 0, 0.6516, 0.4249], ["O", "2a", 0, 0.3392, 0.319], ["O", "2a", 0, 0.685, 0.7644], ["O", "4b", 0.2183, 0.8251, 0.2802]], "relaxed_in": "r²SCAN+U (U = 2.4 eV on Ni)", "before_relaxation": {"source": "a calculated one from the Alexandria database", "space_group": "Pmn2_1", "cell": {"a": 5.923, "b": 4.995, "c": 4.847}, "sites": [["Ni", "2a", 0, 0.0459, 0], ["Se", "2a", 0, 0.6549, 0.4248], ["O", "2a", 0, 0.3422, 0.3195], ["O", "2a", 0, 0.6866, 0.7649], ["O", "4b", 0.2184, 0.8296, 0.2796]]}}, "values": {"formation_energy_eV_per_atom": -0.93, "energy_above_hull_meV_per_atom": 56, "band_gap_eV": 3.5, "gap_is_direct": false, "least_direct_gap_eV": 3.55, "density_g_per_cm3": 4.89, "volume_Å3_per_atom": 11.41, "magnetic_order": "antiferromagnetic", "kind_of_order_is_decided_in_this_method": true, "net_moment_μB_per_formula_unit": 0.0, "dimensions_of_bonding": 3, "is_polar": true, "nearest_neighbours_Å": {"Se–O": 1.62, "Ni–O": 2.05}, "neighbours": {"Ni": "6 O at 2.05 to 2.14 Å [NiO₆ octahedron, angles 73 to 106°]", "Se": "4 O (1 at 1.62, 1 at 1.63 and 2 at 1.68 Å) [SeO₄ tetrahedron, angles 99 to 114°]", "O1": "1 Se at 1.62 Å and 1 Ni at 2.10 Å (Se–O–Ni 152°)", "O2": "1 Se at 1.63 Å and 1 Ni at 2.09 Å (Se–O–Ni 128°)", "O3": "1 Se at 1.68 Å and 2 Ni at 2.05 and 2.14 Å"}, "shortest_distances_of_other_pairs_Å": {"Ni–Ni": 3.8}, "lowest_mixture_of_other_formulas": [{"formula": "NiSeO3", "space_group": "C2/c", "share_of_atoms": 0.833, "formation_energy_eV_per_atom": -1.089, "structure_is_from": "the Materials Project"}, {"formula": "O2", "share_of_atoms": 0.167}], "energy_above_that_mixture_meV_per_atom": -23}, "measured": ["Measured on NiSeO4 (NiSO4 type, Cmcm): density 4.808 g/cm³ (298 K, X-ray density, X-ray powder diffraction).", "Measured on NiSeO4 (Cmcm): volume 11.58 Å³/atom (diffraction)."], "notes_on_the_results": {"notes": ["Through its 6 O, Ni shares an edge with 1 Se, and corners with 4 Ni (Ni–O–Ni 130°) and 4 Se. Through its 4 O, Se shares an edge with 1 Ni, and corners with 4 Ni.", "The crystal lies 56 meV per atom above another structure of this formula, a measured one (COD 1537319) in space group Cmcm. That structure has a formation energy of −0.986 eV per atom and 11.7 Å³ per atom, and is listed with 12 atoms in its primitive cell. On its own mesh of k-points, that structure's gap is 3.2 eV in r²SCAN+U (a full calculation may find another magnetic order, and a gap that differs by about 1 eV).", "Occupations of the d shells' natural orbitals, out of 1 for each spin, with U = 2.4 eV on Ni: Ni, majority 1.00 × 3, 0.99 × 2 and minority 1.00 × 3, 0.12, 0.11."]}, "run_times": {"relaxation_and_ground_state": ["The learned potential PET-OMat, first guess at the structure, which DFT may not use (12 atoms): 8 s on 4 vCPUs (Intel Xeon).", "r²SCAN+U single point, 15 runs: from 13 s (12 atoms, 72 k-points, light settings) to 66 s (12 atoms, 256 k-points, spin-polarised) on 4 vCPUs (Intel Xeon), summing to 8.6 min.", "r²SCAN+U single point (24 atoms, 128 k-points, spin-polarised): 14 s on 16 vCPUs (AMD EPYC).", "r²SCAN+U relaxation (12 atoms, 72 k-points, spin-polarised, 8 steps): 14 s on 16 vCPUs (Intel Xeon).", "r²SCAN+U single point with band energies, 2 runs (24 atoms, 128 k-points, spin-polarised): 37 s (bands at 15 k-points) and 84 s (bands at 72 k-points) on 16 vCPUs (Intel Xeon).", "Together these used 75 vCPU-minutes."]}}